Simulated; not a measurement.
{"formula": "C8H8Cl3N3O4S2", "space_group": "P-1", "property": "Bader charges", "method": {"name": "r²SCAN+rVV10, with Bader's analysis of the density", "program": "our DFT code", "known_error": "In our tests on over 100 crystals, our DFT code's and VASP's mean charges of an element differed by 0.01 e in the median, and by about 0.3 e at most, in perchlorates, where our DFT code's match a calculation with all the electrons."}, "notes": ["Sites are numbered by element in the order of the structure's list, and are given only where an element's atoms differ by 0.05 e or more.", "A Bader charge is not an oxidation state: in a salt it's usually smaller, and in an alloy it also counts how the atoms share the space.", "Our own script averages the atoms' charges, and gives any maximum of the density on a bond between two like atoms of a non-metal or metalloid to those atoms.", "The remaining notes are on the crystal's structure and ground state.", "In a crystal of molecules, the gap in r²SCAN+rVV10 was typically 35 to 45% narrower than by G₀W₀ in our tests."], "structure": {"cell": {"a": 8.277, "b": 8.798, "c": 9.506, "alpha": 91.94, "beta": 105.48, "gamma": 96.95}, "sites": [["C", "2i", 0.0072, 0.1778, 0.1221], ["C", "2i", 0.1487, 0.7559, 0.8593], ["C", "2i", 0.1766, 0.9837, 0.2446], ["C", "2i", 0.183, 0.8436, 0.3118], ["C", "2i", 0.3279, 0.056, 0.2201], ["C", "2i", 0.3319, 0.7806, 0.3505], ["C", "2i", 0.4787, 0.9961, 0.2676], ["C", "2i", 0.4837, 0.8572, 0.3323], ["H", "2i", 0.016, 0.8514, 0.9951], ["H", "2i", 0.0696, 0.0098, 0.7617], ["H", "2i", 0.0687, 0.7834, 0.3292], ["H", "2i", 0.1864, 0.327, 0.2739], ["H", "2i", 0.2571, 0.8458, 0.8881], ["H", "2i", 0.3237, 0.3294, 0.8294], ["H", "2i", 0.3995, 0.4564, 0.7212], ["H", "2i", 0.4049, 0.9409, 0.7429], ["O", "2i", 0.1967, 0.0948, 0.6375], ["O", "2i", 0.2794, 0.1879, 0.9759], ["O", "2i", 0.3015, 0.272, 0.4736], ["O", "2i", 0.4701, 0.3338, 0.1973], ["N", "2i", 0.0286, 0.0429, 0.2049], ["N", "2i", 0.1574, 0.2919, 0.1652], ["N", "2i", 0.3221, 0.359, 0.7263], ["S", "2i", 0.3219, 0.2265, 0.1318], ["S", "2i", 0.3206, 0.2153, 0.6163], ["Cl", "2i", 0.1194, 0.689, 0.6748], ["Cl", "2i", 0.1967, 0.6091, 0.9808], ["Cl", "2i", 0.3253, 0.6008, 0.4165]], "relaxed_in": "r²SCAN+rVV10", "starting_structure": "a measured one from the Crystallography Open Database"}, "values": {"mean_charges_e": {"C": 0.17, "H": 0.3, "O": -1.39, "N": -1.36, "S": 3.23, "Cl": -0.2}, "charges_of_unlike_sites_e": {"C1": 0.77, "C2": 0.26, "C3": 0.53, "C4": 0.06, "C5": -0.19, "C6": 0.09, "C7": 0.03, "C8": -0.15, "H1": 0.09, "H2": 0.51, "H3": 0.11, "H4": 0.49, "H5": 0.11, "H6": 0.49, "H7": 0.49, "H8": 0.11, "N1": -1.29, "N2": -1.35, "N3": -1.45, "S1": 3.18, "S2": 3.27}, "mean_basin_volumes_Å3": {"C": 9.2, "H": 4.3, "O": 17.9, "N": 14.4, "S": 5.5, "Cl": 29.3}}, "ground_state": {"method": "r²SCAN+rVV10", "program": "our DFT code", "energy_above_hull_meV_per_atom": 288, "magnetic_order": "none"}, "notes_on_the_results": {"notes": ["The basins leave out 3% of the cell, where the density is under 0.001 electrons per bohr³."]}, "run_times": {"this_property": ["Our DFT code, r²SCAN+rVV10 single point with Bader charges (56 atoms, 72 k-points): 57 s on 16 vCPUs (Intel Xeon)."]}}